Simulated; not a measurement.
{"formula": "BaCuSi", "space_group": "P2_13", "property": "optical response and colour of a metal", "method": {"name": "r²SCAN", "program": "dft", "known_error": "In our tests on 21 metals, its reflectance near 633 nm missed the measured one by 4 percentage points in the median, but by 19 to 28 in copper, TiN and AuAl₂, and in an earlier test by 38 in VN."}, "notes": ["The spectrum is that of independent particles, without local fields or spin–orbit coupling. The free electrons' damping isn't calculated, but taken as 0.1 eV. The transitions between bands are smeared by 0.1 eV, and their lifetimes, which would smooth peaks and dips, are left out.", "A reflectance is a flat surface's at normal incidence, and the colour is that of its mirror reflection in daylight. They and ε are means over polarisations. The film is free-standing and has that mean ε, and the sunlight is AM1.5G. The sphere is far smaller than the wavelength, and a value for a range is a mean over photon energy. The dip is the lowest clear local minimum from 390 to 750 nm, and its place is only rough.", "r²SCAN puts the filled d bands of Cu too high, so any transitions from them begin too low, in a true metal by some tenths of an eV.", "The lowest plasmon is taken as the first energy at which ε₁ rises through zero with an ε₂ under 2, or under 5 if that zero is sharp. The strongest peak of energy loss can lie far higher."], "structure": {"cell": {"a": 6.618}, "sites": [["Ba", "4a", 0.1244, 0.1244, 0.1244], ["Cu", "4a", 0.3983, 0.3983, 0.3983], ["Si", "4a", 0.8413, 0.8413, 0.8413]], "relaxed_in": "r²SCAN", "starting_structure": "a calculated one from the Alexandria database"}, "values": {"unscreened_plasma_energy_of_free_electrons_eV": 2.07, "lowest_plasmon_eV": 0.96, "interband_onset_eV": null, "width_of_clear_window_above_plasmon_eV": 0.0, "reflectance_percent": {"450 nm": 52, "550 nm": 51, "633 nm": 44, "650 nm": 43}, "permittivity_at_633_nm": {"ε1": 8.6, "ε2": 16}, "dip_in_reflectance": {"wavelength_nm": 690, "reflectance_percent": 42}, "interband_ε2": {"0.5 eV": 70, "0.75 eV": 18, "1 eV": 4.5, "1.25 eV": 11, "1.5 eV": 19, "2 eV": 16, "3 eV": 9.9, "5 eV": 5.9}, "colour_CIELAB": {"L*": 76, "a*": -3, "b*": -2, "C*": 4}, "sunlight_absorbed_by_an_opaque_piece_percent": 52, "daylight_through_a_10_nm_film_percent": 24, "absorption_of_a_small_sphere_in_water_um2_per_um3": {"400 to 700 nm": 16, "700 to 1350 nm": 6.2}, "mean_interband_ε2_from_800_to_2500_nm": 19}, "ground_state": {"method": "r²SCAN", "program": "dft", "energy_above_hull_meV_per_atom": 21, "magnetic_order": "none"}, "notes_on_the_results": {"notes": ["The mean ε₁ first rises through zero at 0.20 eV, but with an ε₂ of 100 that is too damped to count as a plasmon. The lowest zero that is sharp, or has little loss, is the plasmon at 0.96 eV.", "Up to 8 eV, the mean ε₂ of the transitions between bands has local peaks of 20 at 1.6 eV and 20 at 2.2 eV. It is already over 1 at 0.3 eV, the lowest energy that is looked at, so no onset is given. It is over 1 at the plasmon, so no clear window, in which it would stay under 1, opens there.", "Between 0.5 and 5 eV, a small sphere of it in water absorbs with its most prominent peak at 0.92 eV, where its cross-section for each volume is 18 μm² per μm³ and ε is −3.4 + 5.3i. By 5 eV that cross-section has risen further, to 80. The sphere's plasmon needs ε₁ near −3.5 and a small ε₂."]}, "run_times": {"this_property": ["r²SCAN single point with independent-particle optics (12 atoms, 250 k-points, 169 bands, k·p interpolation between the k-points): 1.8 min on 4 vCPUs (AMD EPYC)."]}}